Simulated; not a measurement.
{"material": "amorphous Si₇₆H₂₄ at 2.240 g/cm³", "family": "covalent amorphous films", "design": {"base": "Si", "second": "H", "second_percent": 24, "third": null, "third_percent": 0, "fourth": null, "fourth_percent": 0, "packing": 101}, "nominal_atomic_percent": {"H": 24.0, "Si": 76.0}, "method": "One cell of this glass, which learned potentials quenched from the melt and DFT then relaxed. One cell's values scatter about the glass's. Springs hindered gas molecules from forming while it was hot, and where there is Si they also hinder any O from bonding to C or H. The density is an input. So fast a quench leaves far more dangling bonds than a real film has, and the composition may really crystallise or unmix. VASP then calculated the cells in r²SCAN+rVV10 at one k-point, without spin. A cell counts as relaxed if no force is over 0.15 eV/Å. A learned potential proposes how the ions follow a strain or a field, and directions in which it slides are pinned. That can leave one cell's modulus a fifth too high. The moduli are Voigt's averages, an upper bound. Neighbours are counted within 0.4 Å of the sum of their covalent radii but not across four-membered rings, and their means are over the atoms other than hydrogen. The mean bond length averages each kind of bond's median, and leaves out bonds to hydrogen. The formation energy is from the elements' crystals and molecules, whose runs had their own cutoff and k-meshes, with no correction. The electrons' responses are plain r²SCAN's. The spectrum is of independent electrons on a finer mesh, with the empty bands raised by HSE06's shift. The index is at 633 nm, from ε∞ in a finite field, with that spectrum's dispersion. A defect's absorption can pull a cell's index below √ε∞.", "check_against_measurements": {"summary": "Against measurements on deposited films, at their measured densities, this method's mean error, and its root-mean-square error in a change, were: Young's modulus 15% high and 31% (9 cases, and 4 with no value); index 31% high and 76% (10 cases, and 7 with no value); dielectric constant κ 4% low and 23% (13 cases, and 1 with no value). Over amorphous materials of all sorts, they were 1% high and 2% for 50 bond lengths, and 1% high and 13% for 53 coordination numbers. The index did no better than predicting no change. No formation energy or thermal conductivity was compared.", "properties": {"Young's modulus": {"bar": "missed, with an error in a change of 31%, against a bar of 22% and 143% for predicting no change", "least_change_taken_as_resolved": "37%"}, "dielectric constant κ": {"bar": "missed, with an error in a change of 23%, against a bar of 15% and 40% for predicting no change", "least_change_taken_as_resolved": "27%"}, "mean bond length": {"bar": "missed, with an error in a change of 2.7% among films, against a bar of 2% and 22% for predicting no change", "least_change_taken_as_resolved": "4%"}, "mean coordination number": {"bar": "missed, with an error in a change of 13% (15% among films), against a bar of 10% and 69% for predicting no change", "least_change_taken_as_resolved": "17%"}}, "failed": {"refractive index": "an error in a change of 76%, against a bar of 3.5% and 18% for predicting no change"}}, "atoms_in_the_cell": {"H": 28, "Si": 89}, "density_g_per_cm3": 2.24, "youngs_modulus_gpa": 89.438, "mean_coordination": 4.022, "mean_bond_length_angstrom": 2.323, "formation_energy_ev_per_atom": 0.228, "pressure_gpa": 4.606, "bulk_modulus_gpa": 65.992, "shear_modulus_gpa": 35.098, "hse06_gap_between_levels_at_gamma_ev": 0.373, "failures": ["It gave no response to a field. Its gap in r²SCAN is under 0.25 eV, which is too narrow for a finite field."], "structure_from_the_learned_potential": {"cubic_cell_side_angstrom": 12.329, "positions_angstrom": {"H": [[4.093, 1.875, 11.312], [3.645, 4.402, 8.126], [6.48, 1.634, 9.969], [6.257, 8.982, 7.554], [7.603, 9.824, 8.979], [8.843, 11.412, 11.116], [6.97, 3.661, 11.011], [5.993, 8.556, 9.97], [6.108, 7.006, 11.097], [8.785, 0.267, 1.291], [2.659, 2.401, 9.354], [0.619, 4.939, 11.022], [4.439, 3.266, 0.298], [6.555, 10.949, 11.232], [9.258, 1.878, 11.895], [4.23, 5.636, 10.032], [9.509, 0.397, 9.812], [2.125, 3.118, 0.422], [8.401, 3.521, 9.571], [11.734, 12.326, 1.028], [7.295, 0.771, 11.943], [10.584, 2.637, 8.96], [10.541, 3.774, 10.647], [5.921, 8.559, 0.312], [10.751, 0.503, 7.901], [11.133, 1.542, 10.885], [2.728, 4.713, 11.935], [6.097, 4.86, 8.253]], "Si": [[1.435, 2.759, 6.606], [9.914, 10.744, 3.158], [1.344, 11.765, 7.644], [7.643, 12.235, 7.586], [9.952, 4.841, 11.486], [0.012, 7.565, 2.822], [3.409, 0.947, 3.641], [4.97, 3.652, 1.627], [8.067, 4.521, 3.443], [1.913, 10.519, 1.66], [4.252, 7.747, 2.891], [3.385, 10.194, 5.552], [4.712, 5.934, 1.538], [0.353, 7.815, 7.058], [2.363, 7.664, 11.484], [7.661, 4.483, 12.047], [1.287, 1.908, 0.587], [8.139, 7.67, 1.109], [6.265, 11.007, 1.957], [10.91, 5.127, 5.413], [6.694, 2.46, 5.636], [4.167, 0.541, 11.965], [12.296, 9.285, 1.239], [9.713, 11.991, 8.544], [2.075, 7.806, 3.801], [11.853, 10.084, 10.298], [10.766, 6.912, 10.777], [12.143, 12.319, 5.876], [1.247, 2.781, 9.024], [11.764, 10.421, 4.631], [6.454, 6.439, 0.094], [5.965, 0.781, 8.863], [7.056, 1.466, 3.571], [8.561, 8.693, 9.183], [10.441, 6.989, 4.119], [4.571, 11.272, 8.941], [10.229, 1.394, 5.506], [8.977, 1.701, 1.016], [7.966, 9.524, 2.579], [1.724, 10.072, 3.957], [3.099, 11.302, 10.689], [9.352, 6.101, 2.321], [7.105, 11.437, 5.449], [9.925, 10.509, 11.558], [3.573, 3.275, 3.391], [6.581, 4.702, 5.191], [4.936, 1.694, 6.995], [8.523, 1.925, 6.909], [1.916, 6.619, 5.78], [1.925, 9.485, 7.35], [7.248, 3.136, 1.739], [5.006, 8.519, 4.942], [10.927, 9.122, 6.339], [0.358, 2.02, 2.721], [1.072, 5.034, 9.601], [1.354, 4.008, 3.289], [10.606, 2.746, 2.269], [10.91, 4.754, 1.202], [2.607, 5.867, 0.529], [10.484, 9.837, 8.496], [8.335, 6.968, 7.589], [0.976, 11.824, 9.94], [0.81, 4.63, 5.448], [9.905, 3.372, 4.339], [5.396, 9.144, 8.753], [5.465, 12.148, 3.838], [6.345, 5.87, 7.177], [0.162, 8.225, 11.532], [6.299, 12.038, 12.212], [3.196, 9.63, 12.26], [10.895, 11.101, 1.171], [11.751, 6.416, 8.708], [9.086, 8.374, 11.414], [8.837, 0.119, 4.216], [3.486, 8.01, 8.199], [0.282, 1.519, 10.793], [4.31, 4.728, 5.053], [2.982, 6.381, 9.701], [3.592, 3.539, 6.913], [3.599, 12.055, 6.945], [2.749, 0.364, 1.451], [7.224, 9.22, 4.766], [4.983, 9.25, 1.243], [4.299, 6.819, 6.35], [1.368, 1.181, 4.743], [9.007, 8.066, 5.648], [9.374, 3.338, 8.48], [0.655, 5.605, 1.771], [10.036, 5.361, 7.567]]}}, "structure_relaxed_by_dft": {"cubic_cell_side_angstrom": 12.329, "positions_angstrom": {"H": [[4.116, 1.868, 11.318], [3.64, 4.454, 8.112], [6.547, 1.617, 9.987], [6.204, 8.976, 7.53], [7.609, 9.821, 8.904], [8.786, 11.346, 11.012], [6.969, 3.589, 10.99], [6.022, 8.548, 9.982], [6.056, 6.982, 11.089], [8.822, 0.221, 1.251], [2.732, 2.409, 9.393], [0.623, 4.932, 11.042], [4.492, 3.256, 0.304], [6.517, 10.896, 11.236], [9.255, 1.887, 11.871], [4.241, 5.642, 10.071], [9.472, 0.438, 9.83], [2.123, 3.161, 0.448], [8.432, 3.486, 9.571], [11.655, 0.058, 0.967], [7.302, 0.739, 11.912], [10.626, 2.606, 8.893], [10.565, 3.785, 10.588], [5.984, 8.615, 0.321], [10.783, 0.536, 7.937], [11.133, 1.613, 10.901], [2.712, 4.713, 11.933], [6.128, 4.812, 8.252]], "Si": [[1.466, 2.747, 6.642], [9.921, 10.746, 3.151], [1.335, 11.78, 7.683], [7.646, 12.233, 7.586], [9.957, 4.813, 11.466], [12.326, 7.603, 2.828], [3.411, 0.92, 3.654], [4.979, 3.651, 1.649], [8.062, 4.527, 3.459], [1.874, 10.528, 1.64], [4.254, 7.746, 2.896], [3.362, 10.201, 5.583], [4.717, 5.927, 1.548], [0.328, 7.822, 7.045], [2.353, 7.649, 11.521], [7.661, 4.443, 12.006], [1.287, 1.948, 0.605], [8.127, 7.644, 1.088], [6.275, 10.996, 1.969], [10.948, 5.124, 5.395], [6.663, 2.5, 5.621], [4.171, 0.539, 11.984], [12.236, 9.318, 1.239], [9.72, 12.036, 8.561], [2.076, 7.818, 3.777], [11.828, 10.064, 10.292], [10.779, 6.897, 10.784], [12.146, 12.325, 5.881], [1.312, 2.783, 9.06], [11.769, 10.428, 4.614], [6.451, 6.399, 0.071], [5.981, 0.795, 8.883], [7.053, 1.472, 3.573], [8.572, 8.699, 9.156], [10.444, 6.979, 4.093], [4.588, 11.289, 8.979], [10.234, 1.392, 5.507], [8.954, 1.675, 0.992], [7.978, 9.5, 2.579], [1.753, 10.094, 3.945], [3.082, 11.303, 10.708], [9.362, 6.08, 2.293], [7.139, 11.401, 5.458], [9.883, 10.505, 11.534], [3.551, 3.243, 3.385], [6.539, 4.744, 5.175], [4.946, 1.718, 7.023], [8.504, 1.932, 6.885], [1.938, 6.642, 5.771], [1.896, 9.497, 7.374], [7.261, 3.136, 1.759], [4.99, 8.545, 4.952], [10.906, 9.132, 6.311], [0.34, 2.009, 2.733], [1.078, 5.043, 9.617], [1.332, 4.005, 3.3], [10.584, 2.716, 2.267], [10.927, 4.713, 1.178], [2.602, 5.851, 0.557], [10.481, 9.865, 8.472], [8.34, 6.948, 7.586], [0.949, 11.827, 9.984], [0.851, 4.627, 5.479], [9.921, 3.373, 4.326], [5.403, 9.155, 8.775], [5.482, 12.125, 3.862], [6.327, 5.858, 7.195], [0.152, 8.223, 11.554], [6.302, 12.01, 12.212], [3.184, 9.621, 12.27], [10.834, 11.15, 1.138], [11.752, 6.415, 8.702], [9.088, 8.359, 11.394], [8.839, 0.123, 4.213], [3.472, 8.054, 8.254], [0.283, 1.546, 10.818], [4.269, 4.75, 5.009], [2.993, 6.386, 9.725], [3.611, 3.575, 6.906], [3.608, 12.068, 6.973], [2.74, 0.371, 1.452], [7.223, 9.185, 4.772], [4.985, 9.247, 1.236], [4.29, 6.882, 6.401], [1.374, 1.189, 4.76], [9.005, 8.021, 5.635], [9.393, 3.316, 8.46], [0.639, 5.619, 1.788], [10.052, 5.345, 7.549]]}}, "run_times": ["melt and quenches on learned NEPs in LAMMPS, and an anneal on PET-MAD-S 1.6, 6 runs (117 to 123 atoms): 2,938 to 3,148 s each on 4 vCPUs (Intel Xeon).", "r²SCAN+rVV10 relaxation in VASP, 6 runs (117 to 123 atoms): 213 to 451 s each on 16 vCPUs (AMD EPYC, Intel Xeon).", "r²SCAN response to a field in VASP (117 atoms): 637 s on 16 vCPUs (Intel Xeon).", "r²SCAN+rVV10 force constants in VASP (117 atoms): 491 s on 16 vCPUs (AMD EPYC).", "r²SCAN+rVV10 elastic constants in VASP, 6 runs (117 to 123 atoms): 428 to 1,049 s each on 16 vCPUs (AMD EPYC, Intel Xeon).", "HSE06 levels in VASP, 4 runs (117 atoms): 42 to 73 s each on 16 vCPUs (AMD EPYC, Intel Xeon).", "r²SCAN optical spectrum in VASP, 4 runs (117 atoms): 199 to 237 s each on 16 vCPUs (AMD EPYC, Intel Xeon).", "r²SCAN response to a field in VASP, with no result, 3 runs: 33 to 46 s each on 16 vCPUs (AMD EPYC, Intel Xeon)."]}